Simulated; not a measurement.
{"formula": "Na2Zn3F8", "space_group": "C2/m", "property": "effective masses", "method": {"name": "r²SCAN without spin–orbit coupling or phonons, as the bare bands' conductivity masses, averaged over each edge's carriers at 300 K", "program": "The DFT code and BoltzTraP2 26.3.1", "known_error": "We have no test on bands as narrow as its holes', whose masses depend strongly on the functional, and whose real carriers often hop as small polarons, while in our tests the electrons' masses of 12 semiconductors were 8% off HSE06's."}, "notes": ["A carrier's mass is the harmonic mean over directions.", "The distance to the next band is the least at one k-point, among the states within 0.1 eV of the edge.", "Coordinates of k are in the reciprocal axes of the conventional cell.", "The remaining notes are on the crystal's structure and ground state.", "The gap of a halide in r²SCAN is typically 25 to 35% too narrow, by our tests."], "structure": {"cell": {"a": 11.067, "b": 6.196, "c": 5.209, "beta": 110.38}, "sites": [["Na", "4i", 0.277, 0, 0.8441], ["Zn", "2a", 0, 0, 0], ["Zn", "4h", 0, 0.2622, 0.5], ["F", "4i", 0.1023, 0, 0.4154], ["F", "4i", 0.3926, 0, 0.5638], ["F", "8j", 0.1085, 0.2221, 0.8969]], "relaxed_in": "r²SCAN", "starting_structure": "a calculated one from the Alexandria database"}, "values": {"electron_mass_mₑ": 0.56, "electron_masses_by_direction_mₑ": {"along b": 0.53, "along c": 0.54, "normal to the bc plane": 0.61}, "electron_density_of_states_mass_mₑ": 0.55, "effective_density_of_conduction_states_at_300_K_per_cm3": 1e+19, "conduction_bottom_at": "Γ", "distance_to_the_next_conduction_band_eV": 4.23, "hole_mass_mₑ": 6.7, "hole_masses_by_direction_mₑ": {"at 2° from c": 3.8, "along b": 6.5, "at 2° from the normal to the bc plane": 30}, "hole_density_of_states_mass_mₑ": 6.9, "effective_density_of_valence_states_at_300_K_per_cm3": 4.5e+20, "valence_top_at": "zone-boundary point k = (0, 0, 0.5)", "distance_to_the_next_valence_band_eV": 0.1}, "ground_state": {"method": "r²SCAN", "program": "dft", "energy_above_hull_meV_per_atom": 20, "magnetic_order": "none"}, "run_times": {"this_property": ["r²SCAN single point with band energies, 5 runs (13 atoms, 60 k-points): from 4 s (bands at 137 k-points) to 14 s (bands at 320 k-points) on 16 vCPUs, summing to 46 s.", "BoltzTraP2, band interpolation and Boltzmann transport (13 atoms, 6 bands, 506 irreducible k-points): 8 s on 4 vCPUs (Intel Xeon).", "Together these used 13 vCPU-minutes."]}}